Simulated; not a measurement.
{"formula": "NiMn2SnO6", "space_group": "P1", "property": "magnetic ground state among collinear orders", "method": {"name": "r²SCAN+U (U = 2.4 eV on Ni and 1.7 eV on Mn)", "program": "dft", "known_error": "On oxides and halides with a U in our tests, it told rightly whether a magnet has a net moment or is an antiferromagnet in 158 of 184, missed measured ordered moments by 0.3 μB on average, and gave an order to 10 of 11 that really have none. Its competing phases and elements may have used one too. Put on one zero, their energies agreed within 0.13 meV per atom in nine of ten, but about one magnetic run in fifty ended in another state."}, "notes": ["The moments are spins alone, and a site's is that within a sphere whose radius is about 0.4 of its atom's shortest bond.", "A label such as Mn1 counts that element's sites, in the structure's order.", "The values with spin–orbit coupling rest on a further run, with no atom moved and the spins started along c. All the others leave it out.", "In our tests on oxides, the gap in r²SCAN with a U missed measured ones by 0.5 eV on average, and was about as often too wide as too narrow."], "caution": "Some of these results are doubtful; see the notes after them.", "values": {"magnetic_order": "ferrimagnetic", "kind_of_order_is_decided_in_this_method": true, "net_moment_μB_per_formula_unit": 6.0, "magnetisation_T": 0.65, "site_moments_μB": {"Ni": -1.69, "Mn1": 3.43, "Mn2": 3.36, "O1": -0.05, "O5": -0.07, "O6": -0.05}, "with_spin_orbit": {"sizes_of_spin_moments_μB": {"Ni": 1.69, "Mn": 3.39}, "net_spin_moment_μB_per_formula_unit": 6.0}, "without_it_on_the_same_k_points": {"sizes_of_spin_moments_μB": {"Ni": 1.69, "Mn": 3.39}, "net_spin_moment_μB_per_formula_unit": 6.0}, "list_of_orders": [{"order": "the ground state's order (spins opposed in all of the Mn2–Ni pairs at 2.83 Å, all of the Mn1–Ni pairs at 2.96 Å, all at 3.02 Å, none of the Mn1–Mn2 pairs at 3.68 Å, none at 3.72 Å and none at 3.83 Å)", "energy_meV_per_magnetic_atom": -14.5}, {"order": "spins opposed in all of the Mn2–Ni pairs at 2.83 Å, all of the Mn1–Ni pairs at 2.96 Å, none at 3.02 Å, none of the Mn1–Mn2 pairs at 3.68 Å, all at 3.72 Å and half at 3.83 Å", "energy_meV_per_magnetic_atom": -5.0}, {"order": "spins opposed in none of the Mn2–Ni pairs at 2.83 Å, all of the Mn1–Ni pairs at 2.96 Å, none at 3.02 Å, none of the Mn1–Mn2 pairs at 3.68 Å, none at 3.72 Å and half at 3.83 Å", "energy_meV_per_magnetic_atom": -1.6}, {"order": "parallel spins", "energy_meV_per_magnetic_atom": 0}]}, "structure": {"cell": {"a": 5.125, "b": 5.17, "c": 5.452, "alpha": 64.54, "beta": 62.16, "gamma": 60.52}, "sites": [["Ni", "1a", 0, 0, 0], ["Mn", "1a", 0.2953, 0.2949, 0.1045], ["Mn", "1a", 0.7938, 0.7975, 0.6083], ["Sn", "1a", 0.4953, 0.5005, 0.4967], ["O", "1a", 0.0957, 0.3987, 0.8289], ["O", "1a", 0.176, 0.8916, 0.3312], ["O", "1a", 0.4187, 0.7098, 0.7952], ["O", "1a", 0.5737, 0.2081, 0.2957], ["O", "1a", 0.6876, 0.0957, 0.8051], ["O", "1a", 0.9026, 0.5869, 0.3128]], "relaxed_in": "r²SCAN+U (U = 2.4 eV on Ni and 1.7 eV on Mn)", "starting_structure": "a calculated one from the Alexandria database"}, "ground_state": {"method": "r²SCAN+U", "program": "dft", "energy_above_hull_meV_per_atom": 69}, "notes_on_the_results": {"notes": ["By their coarse meshes of k-points, the list's energies can be several meV off.", "Spins are opposed in all of the Mn2–Ni pairs at 2.84 Å and in all of the Mn1–Ni pairs at 2.96 Å.", "This is the lowest state found from 32 collinear starts. The list's distances and energies, per Ni or Mn atom, are from rougher runs with fewer k-points, on the structure relaxed from parallel spins. With the two compared states relaxed and with the full k-points, this state lies 15.0 meV per Ni or Mn atom below parallel spins. The list leaves out further states, from −1.0 up.", "The electrons with a U may settle in several states, and this is the lowest that a search found in this cell."]}}